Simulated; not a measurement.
{"formula": "ThAgAsO", "space_group": "P4/nmm", "property": "refractive index and optical absorption", "method": {"name": "r²SCAN by independent particles, moved to HSE06's gap, without excitons, local fields, phonons or spin–orbit coupling", "program": "dft", "known_error": "In our tests on 54 crystals with direct gaps over 1.2 eV, it missed the refractive index measured below the gap by 3% on average, while Abbe numbers were about a quarter too high, and absorption near the edge was often only half the measured."}, "notes": ["The onsets share the error of HSE06's gap. In our tests on 80 compounds of Cu or Ag, HSE06 missed the measured gap by 0.35 eV on average, and was usually too narrow.", "Coordinates of k are in the reciprocal axes of the conventional cell.", "The remaining notes are on the crystal's structure and ground state.", "The ground state's two gaps alone don't show whether spin–orbit coupling has inverted the bands.", "r²SCAN puts Cu's and Ag's filled d levels too high, so such a compound's gap is typically 0.6 to 1.1 eV too narrow, and can close.", "With spin–orbit coupling a gap in r²SCAN is usually too narrow, unless the bands are inverted, so it needn't be nearer the real one than the gap without."], "caution": "Some of these results are doubtful; see the notes after them.", "structure": {"origin_choice": 2, "cell": {"a": 4.025, "c": 9.055}, "sites": [["Th", "2c", 0.25, 0.25, 0.3523], ["Ag", "2a", 0.75, 0.25, 0], ["As", "2c", 0.25, 0.25, 0.7941], ["O", "2b", 0.75, 0.25, 0.5]], "relaxed_in": "r²SCAN", "starting_structure": "a calculated one from the Open Quantum Materials Database"}, "values": {"refractive_index_at_long_wavelengths": 3.59, "electronic_permittivity": 12.9, "refractive_index_at_589_nm": 4.27, "refractive_index_at_589_nm_by_polarisation": {"across c": 4.2, "along c": 4.42}, "birefringence_at_long_wavelengths": 0.279, "birefringence_at_589_nm": 0.22, "abbe_number": null, "onset_of_direct_absorption_at_1_per_μm_eV": 0.72, "onset_above_band_gap_eV": 0.31, "onset_of_direct_absorption_at_10_per_μm_eV": 2.22, "direct_absorption_at_589_nm_per_μm": 5.2, "efficiency_of_an_ideal_solar_cell_0.5_μm_thick_by_direct_absorption_percent": 8.8}, "ground_state": {"method": "r²SCAN", "program": "dft", "energy_above_hull_meV_per_atom": 0, "magnetic_order": "none"}, "notes_on_the_results": {"notes": ["Every transition is moved up by 0.22 eV, which makes the least direct gap 0.69 eV, as in HSE06. The band gap in HSE06 is 0.41 eV, and without phonons nothing is absorbed between the two.", "The transition across r²SCAN's least direct gap, at a point near k = (0, 0, 0.09), is weak: its Kane energy 2|p|²/m is 0.46 eV, as a mean over polarisations (0.68 across c and 0.00 along c). That is summed over the 2 transitions within about 0.03 eV of the lowest. The first transition at that point whose mean Kane energy is 1 eV or more lies 0.39 eV higher.", "Some polarisation reaches 1 per μm at 0.70 eV, and at 2.20 eV all of them do, a spread of 1.50 eV. By axis, it is first reached at 0.70 eV across c and 2.20 eV along c.", "Up to 8 eV, the mean ε₂, smoothed by 0.1 eV, has peaks of 2.5 at 0.9 eV, 17 at 2.9 eV, 8.2 at 5.3 eV and 7.9 at 7.3 eV.", "Light of 589 nm lies above the direct gap, so the index there is the real part of a complex one, which we haven't tested and which can change fast with the wavelength. The mean index rises by 0.6913 from 656 to 486 nm, for an Abbe number of 4.7, which doesn't count, since the crystal absorbs at or near those wavelengths.", "Sunlight (AM1.5G) offers 66.9 mA/cm² above the band gap of 0.41 eV, of which a film 500 nm thick on a mirror, with no reflection at its front, absorbs 58.7 by direct transitions. With only the radiative loss of a perfect absorber with that gap, a film's efficiency would be 8.8%.", "Spin–orbit coupling, which is left out, narrows the least direct gap by 0.18 eV, and may move the onsets by as much. The absorption at 589 nm could then be much stronger. A solar cell's efficiency could be far from this one."]}, "run_times": {"this_property": ["HSE06 single point with band energies, 9 runs (8 atoms, 147 k-points): from 22 s (bands at 3 k-points) to 37 s (bands at 9 k-points) on 16 vCPUs (Intel Xeon), summing to 4.5 min.", "HSE06 single point (8 atoms, 147 k-points): 21 s on 16 vCPUs (Intel Xeon).", "r²SCAN single point with independent-particle optics (8 atoms, 216 k-points, 106 bands, k·p interpolation between the k-points): 61 s on 4 vCPUs (Intel Xeon).", "r²SCAN single point with independent-particle optics (8 atoms, 216 k-points, 1 k-point for the optics, 35 empty bands): 21 s on 4 vCPUs (Intel Xeon).", "Together these used 83 vCPU-minutes."]}}